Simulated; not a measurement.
{"formula": "Cs3Fe2Cl9", "space_group": "P6_3/mmc", "property": "electric field gradients and quadrupole couplings", "method": {"name": "r²SCAN+U+rVV10 (U = 2.5 eV on Fe)", "program": "dft", "known_error": "In our tests on 74 crystals, none a known magnet or with a U, 83 quadrupole couplings lay typically 10% from the measured ones, but small ones can be far off, and in four salts with nearly degenerate d orbitals Fe's Mössbauer splittings were mostly 1.6 to 3 times too large."}, "notes": ["The gradients are for atoms at rest. Vzz is the tensor's principal value of largest size. A coupling is the size of eQVzz/h, for the isotope's tabulated quadrupole moment Q (Stone, IAEA, INDC(NDS)-0833, 2021). A site's number counts its element's sites in the structure's order.", "The gradients are those of the magnetic state, whose order, uneven filling of the orbitals or slight distortion can give a site a gradient or an asymmetry that the structure's symmetry forbids. Where it makes a site's atoms differ, the largest is given. An NQR line leaves out the hyperfine field of that order, which would split it.", "The remaining notes are on the crystal's structure and ground state.", "In our tests on five chlorides and bromides, the gap in r²SCAN with a U was up to 1.5 eV too narrow.", "r²SCAN+U+rVV10 can choose the wrong magnetic order, or give one to a crystal that really has none."], "values": {"sites": {"Cs1": {"Vzz_1e21_V_per_m2": -1.46, "asymmetry": 0.01, "isotope": "133Cs", "quadrupole_coupling_size_MHz": 0.121, "highest_NQR_line_MHz": 0.026}, "Cs2": {"Vzz_1e21_V_per_m2": 2.95, "asymmetry": 0.0, "isotope": "133Cs", "quadrupole_coupling_size_MHz": 0.245, "highest_NQR_line_MHz": 0.052}, "Fe": {"Vzz_1e21_V_per_m2": 1.88, "asymmetry": 0.01}, "Cl1": {"Vzz_1e21_V_per_m2": -8.96, "asymmetry": 0.14, "Vzz_axis": "at right angles to c", "isotope": "35Cl", "quadrupole_coupling_size_MHz": 17.7, "highest_NQR_line_MHz": 8.88}, "Cl2": {"Vzz_1e21_V_per_m2": 10.4, "asymmetry": 0.02, "Vzz_axis": "towards a neighbouring Fe", "isotope": "35Cl", "quadrupole_coupling_size_MHz": 20.5, "highest_NQR_line_MHz": 10.3}}}, "structure": {"cell": {"a": 7.195, "c": 17.697}, "sites": [["Cs", "2b", 0, 0, 0.25], ["Cs", "4f", "1/3", "2/3", 0.0816], ["Fe", "4f", "1/3", "2/3", 0.6545], ["Cl", "6h", 0.5154, 0.0308, 0.25], ["Cl", "12k", 0.1746, 0.3492, 0.5891]], "relaxed_in": "r²SCAN+U+rVV10 (U = 2.5 eV on Fe)", "starting_structure": "a measured one from the Crystallography Open Database"}, "ground_state": {"method": "r²SCAN+U+rVV10", "program": "dft", "energy_above_hull_meV_per_atom": 0, "magnetic_order": "antiferromagnetic"}, "notes_on_the_results": {"notes": ["By Löwdin's projections, Cl1's p orbital along the axis of Vzz holds 1.89 electrons, and the two across it 1.81 each on average; Cl2's p orbital along the axis of Vzz holds 1.74 electrons, and the two across it 1.86 each on average. These counts move charge from anions to cations, so they compare only between sites with like neighbours, and to about 0.03 electron. In our tests an imbalance of under 0.2 electron followed the gradient poorly."]}, "run_times": {"this_property": ["r²SCAN+U+rVV10 single point with electric field gradients (56 atoms, 54 k-points, spin-polarised): 2.7 min on 16 vCPUs (AMD EPYC).", "r²SCAN+U+rVV10 single point (56 atoms, 54 k-points, spin-polarised): 5.5 min on 16 vCPUs (AMD EPYC).", "Together these used 2.2 vCPU-hours."]}}